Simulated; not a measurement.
{"formula": "Y3Al3Si2", "space_group": "Cmcm", "property": "plasma frequency and Fermi velocity", "method": {"name": "r²SCAN", "program": "The DFT code and BoltzTraP2 26.3.1", "known_error": "In our tests on 28 metals, its plasma frequencies missed the measured ones by 13% in the median and were mostly too high, most of all in the magnets Fe and FeSn, at 1.7 and 2.6 times the measured."}, "notes": ["BoltzTraP2 interpolated the bands from 836 irreducible k-points. The sums over the Fermi surface are at 300 K, without spin–orbit coupling. The plasma frequency is Drude's, unscreened. All electrons are taken to have one mean free path λ, which isn't calculated. Correlations that make electrons heavier are left out."], "structure": {"cell": {"a": 4.057, "b": 10.984, "c": 15.473}, "sites": [["Y", "4c", 0, 0.0794, 0.25], ["Y", "8f", 0, 0.3621, 0.0932], ["Al", "4c", 0, 0.8057, 0.25], ["Al", "8f", 0, 0.076, 0.0575], ["Si", "8f", 0, 0.3415, 0.6212]], "relaxed_in": "r²SCAN", "starting_structure": "a calculated one from the Alexandria database"}, "values": {"plasma_frequency_eV": 2.93, "rms_fermi_velocity_1e5_m_per_s": 4.21, "resistivity_times_mean_free_path_1e-16_ohm_m2": 25.1, "lowest_plasma_frequency_eV": 2.87, "highest_plasma_frequency_eV": 2.98, "resistivity_times_mean_free_path_along_best_axis_1e-16_ohm_m2": 23.6, "resistivity_times_mean_free_path_along_worst_axis_1e-16_ohm_m2": 26.8}, "ground_state": {"method": "r²SCAN", "program": "dft", "energy_above_hull_meV_per_atom": 81, "magnetic_order": "none"}, "notes_on_the_results": {"notes": ["The plasma frequency is 2.98 eV along c, 2.94 along a and 2.87 along b, with a root mean square of 2.93. On their own k-mesh, these sums have 0.40 states per eV and atom at the Fermi level.", "The resistivity times λ is 23.6 × 10⁻¹⁶ Ω m² along c, 25.2 along a and 26.8 along b, with a harmonic mean of 25.1."]}, "run_times": {"this_property": ["r²SCAN single point with band energies, 7 runs (16 atoms, 180 k-points): from 10 s (bands at 54 k-points) to 55 s (bands at 320 k-points) on 16 vCPUs, summing to 2.9 min.", "BoltzTraP2, band interpolation and Boltzmann transport, 4 runs (16 atoms, 9 bands): from 2 s (54 irreducible k-points) to 4 s (836 irreducible k-points) on 4 vCPUs (AMD EPYC), summing to 13 s.", "Together these used 48 vCPU-minutes."]}}